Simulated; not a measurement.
{"material": "amorphous SiO₂/largely crystalline HfO₂ with an oxide layer of 75% Sc and 25% Gd", "family": "dipole layers between amorphous silica and largely crystalline hafnia", "design": {"dopant": "Sc", "codopant": "Gd", "share": 25}, "added_cations_1e14_per_cm2": {"Gd": 1.81, "Sc": 5.44}, "method": "Learned potentials made this structure. NEP89 quenched the two films, and PET-MAD relaxed them, and then, with every mass set to 25 u, melted the middle of the stack at 5000 K, held it at 3200 K for 4.5 ps, cooled it to 1400 K in 9 ps and then to 100 K, and relaxed it. r²SCAN in VASP at 420 eV (PAW, Γ point, dipole correction) then relaxed it for up to 12 steps, towards 0.12 eV/Å. Atoms tagged 0 stayed where the potentials put them, and those tagged 2 moved as one body. A threshold shift is the vacuum step of a blank, which is the same stack with a layer of HfO₂, less this stack's. The learned potential is poor for open 4f shells, so it melted Y in place of Gd, and only the DFT relaxation tells the two apart. There Gd is trivalent, with its 4f electrons held in the core, so their levels are left out of the gap. Our DFT code has no PAW file of Eu, Gd or Yb with 4f in the core, so VASP calculated these cells. The undoped ones are our DFT code's.", "check_against_measurements": "This method missed its check: for six elements, differences between mean shifts were 0.32 V off, where 0.25 was allowed and predicting no change gives 0.44. That supports a large change's direction, and not its size. The other quantities are unchecked. Measured with Gd alone, in other stacks: about −0.35 V from a cap of unknown dose, though +0.11 V without the gate's silicon overlayer (Caraveo-Frescas et al., Applied Physics Letters, 2012). Measured with Sc alone, in other stacks: −0.05 V for a whole film of its oxide, with fixed charge taken out (Adachi et al., ECS Transactions 11(4), 157, 2007).", "limits": "There is no silicon channel, gate metal or fixed charge, and the layer was put at the interface by hand. The potentials have no explicit long-range electrostatics. PET-MAD's energies favour large dipoles more than r²SCAN's do, so it probably exaggerates differences between layers. The slab's free faces can set its gap. The melt's height is fixed by an assumed volume for each oxide, which the added thickness mostly repeats.", "note": "This is one small glass. Its step scatters from glass to glass by 0.6 to 1.2 V, depending on the layer, so only the mean of many is a prediction. A state's shares are of its weight inside VASP's PAW spheres, and another division would give other shares.", "zero_of_the_shifts": "The blank only adds HfO₂ to HfO₂, which should shift nothing, yet its vacuum step lies 0.26 ± 0.05 V from that of the stack with no layer, for an unknown cause. So the zero of these shifts is unsure by about that much, and those from the blank were mostly more negative than the measured ones.", "threshold_shift_of_all_cells_V": {"mean": -0.302, "standard_error": 0.073, "cells": 128, "mean_from_the_stack_with_no_layer": -0.037}, "r2SCAN": {"vacuum_step_hafnia_less_silica_eV": -0.466, "slab_gap_eV": 4.022, "highest_filled_state_shares": {"O": 0.95, "Si": 0.0, "Hf": 0.05, "Sc": 0.0, "Gd": 0.0}, "lowest_empty_state_shares": {"O": 0.06, "Si": 0.0, "Hf": 0.02, "Sc": 0.9, "Gd": 0.01}, "threshold_shift_V": -0.331, "largest_force_left_eV_per_angstrom": 1.285, "dopants": {"Gd": {"effective_coordination_number": 5.46, "oxygen_bond_angstrom": 2.279, "share_of_its_oxygens_on_Si": 0.58, "share_of_its_oxygens_on_Hf": 0.42}, "Sc": {"effective_coordination_number": 5.26, "oxygen_bond_angstrom": 2.099, "share_of_its_oxygens_on_Si": 0.32, "share_of_its_oxygens_on_Hf": 0.64}}, "Si_O_Si_bridges": 43, "oxygens_on_one_Si": 10, "O_O_bonds": 0}, "structure_from_the_learned_potentials": {"cell_angstrom": [10.5, 10.5, 29.0], "elements": "O Si O O Si O O O Si O O O Si Si O O Si O O Si Si Si O O O O O O O Si Si O O Si O Si Si O Si O O O O O O O Si O O Si O Si O Si O Si O O O Si O O O Si O O Si Si O O O O O O Hf O O Hf O Hf O Hf O O Hf O O O O O O Hf O O Hf Hf O O Hf O Hf O O O O O O Hf Hf Hf O Hf O Hf Hf O Hf O O O O Hf O O O Hf Hf O O Hf O O O Hf O O Hf O O O Hf O O O O Sc Sc O O Sc O Gd O O Gd Sc O O Sc O O O O Sc", "tags": "11101001111001111000000001101101110011010000100011111010011010010000101122212222121121212211212111112211211111222112112211221221122212111222122111111111111111111111", "positions_angstrom": [[2.536, 9.627, 14.649], [0.0, 8.194, 11.53], [6.018, 3.438, 12.945], [5.727, 4.44, 7.5], [6.032, 7.618, 11.365], [9.86, 3.636, 6.1], [4.069, 10.345, 7.838], [5.945, 6.101, 9.294], [0.668, 2.103, 12.141], [6.836, 3.744, 9.789], [3.857, 9.874, 12.065], [3.89, 1.062, 5.496], [5.192, 7.603, 6.284], [5.868, 1.897, 12.401], [1.353, 4.898, 10.502], [3.123, 6.029, 9.378], [1.521, 6.196, 9.531], [2.062, 2.992, 5.849], [9.553, 6.292, 6.258], [6.739, 4.906, 8.657], [4.602, 10.347, 6.293], [10.162, 10.208, 6.726], [0.714, 2.523, 8.036], [4.682, 3.587, 5.412], [3.867, 2.398, 7.755], [0.244, 7.732, 14.945], [1.89, 1.021, 12.374], [0.279, 1.008, 5.928], [8.657, 1.954, 9.183], [8.445, 8.599, 9.574], [3.622, 2.554, 6.135], [0.895, 7.407, 10.405], [4.365, 1.924, 11.839], [9.282, 7.799, 14.172], [6.201, 0.14, 6.461], [4.479, 6.776, 9.128], [5.189, 4.876, 12.826], [0.322, 1.858, 10.562], [4.22, 1.172, 8.78], [3.117, 0.944, 9.936], [7.399, 4.626, 5.524], [4.439, 8.884, 5.586], [8.222, 4.952, 7.971], [5.248, 6.187, 5.489], [5.801, 1.409, 9.183], [1.017, 6.368, 7.965], [5.783, 4.693, 5.907], [9.318, 7.638, 8.594], [9.538, 9.199, 10.643], [2.092, 4.817, 11.981], [4.03, 7.591, 14.086], [3.286, 0.734, 11.549], [10.085, 1.737, 13.274], [8.778, 4.847, 6.424], [7.389, 7.815, 10.496], [7.301, 9.563, 6.964], [8.658, 9.953, 6.185], [3.743, 4.661, 12.109], [6.001, 6.099, 12.106], [10.303, 7.266, 7.349], [7.08, 1.63, 11.362], [10.142, 0.188, 8.28], [4.367, 7.405, 7.654], [7.155, 2.14, 9.801], [7.586, 9.566, 8.566], [0.325, 8.695, 6.696], [10.347, 1.604, 9.047], [0.586, 2.57, 6.421], [1.366, 3.496, 12.541], [6.732, 8.081, 6.561], [1.056, 8.898, 12.542], [4.719, 7.805, 10.398], [8.851, 9.43, 21.574], [5.352, 6.708, 21.773], [1.853, 8.182, 23.159], [7.396, 1.806, 15.762], [3.594, 1.786, 23.582], [0.099, 0.345, 22.052], [5.345, 4.178, 21.576], [0.099, 5.594, 22.06], [5.581, 2.982, 17.607], [5.354, 8.181, 23.163], [1.753, 7.649, 17.871], [8.913, 7.794, 17.909], [7.1, 0.344, 22.06], [6.028, 9.085, 15.285], [7.098, 1.783, 23.588], [0.109, 2.709, 19.729], [0.102, 9.477, 23.526], [1.85, 6.707, 21.771], [8.977, 9.45, 14.247], [8.919, 3.863, 19.445], [1.849, 1.458, 21.767], [0.124, 8.067, 19.754], [8.846, 2.93, 23.164], [0.104, 1.225, 18.159], [3.685, 2.826, 19.466], [0.315, 4.007, 15.444], [5.4, 4.011, 19.345], [3.285, 5.475, 16.206], [1.846, 2.929, 23.16], [7.105, 9.477, 23.536], [1.599, 5.103, 17.98], [7.135, 0.123, 19.927], [3.602, 7.037, 23.582], [3.917, 8.163, 18.959], [3.498, 2.457, 15.864], [3.39, 6.38, 18.001], [2.046, 7.714, 13.965], [0.046, 6.634, 18.376], [0.098, 1.782, 23.584], [3.6, 5.594, 22.058], [8.851, 6.708, 21.772], [1.84, 3.804, 19.54], [2.07, 3.896, 16.237], [8.849, 1.46, 21.77], [1.942, 9.185, 19.36], [6.898, 8.156, 19.36], [3.604, 9.48, 23.534], [0.103, 7.035, 23.587], [1.746, 2.604, 17.809], [8.823, 9.263, 19.42], [5.357, 9.428, 21.578], [5.35, 1.456, 21.774], [7.142, 5.381, 19.922], [8.853, 8.181, 23.16], [7.099, 5.593, 22.061], [0.076, 5.309, 19.962], [1.884, 0.061, 17.942], [3.599, 0.344, 22.057], [7.09, 4.226, 23.537], [1.856, 9.429, 21.573], [0.042, 1.148, 16.044], [5.346, 2.932, 23.162], [5.36, 0.322, 17.898], [8.821, 0.102, 17.95], [5.343, 9.553, 19.452], [8.84, 4.18, 21.579], [7.104, 7.034, 23.588], [1.846, 4.178, 21.577], [7.28, 6.531, 18.301], [0.092, 4.226, 23.533], [3.595, 4.229, 23.534], [3.533, 5.347, 19.789], [8.878, 5.294, 17.98], [3.573, 1.413, 17.956], [4.446, 9.581, 13.92], [9.521, 7.386, 12.571], [8.048, 6.955, 14.759], [7.163, 1.479, 18.069], [9.06, 2.665, 17.707], [5.485, 3.143, 15.459], [3.57, 0.054, 19.937], [1.761, 6.087, 12.883], [0.577, 10.476, 14.28], [6.091, 7.224, 14.308], [0.104, 0.028, 19.867], [5.352, 5.202, 14.419], [9.422, 2.661, 15.61], [5.455, 5.741, 17.931], [5.884, 0.913, 13.696], [7.135, 2.87, 19.591], [6.131, 8.524, 12.697], [7.311, 10.442, 14.847]]}, "structure_after_r2SCAN": {"cell_angstrom": [10.5, 10.5, 29.0], "elements": "O Si O O Si O O O Si O O O Si Si O O Si O O Si Si Si O O O O O O O Si Si O O Si O Si Si O Si O O O O O O O Si O O Si O Si O Si O Si O O O Si O O O Si O O Si Si O O O O O O Hf O O Hf O Hf O Hf O O Hf O O O O O O Hf O O Hf Hf O O Hf O Hf O O O O O O Hf Hf Hf O Hf O Hf Hf O Hf O O O O Hf O O O Hf Hf O O Hf O O O Hf O O Hf O O O Hf O O O O Sc Sc O O Sc O Gd O O Gd Sc O O Sc O O O O Sc", "tags": "11101001111001111000000001101101110011010000100011111010011010010000101122212222121121212211212111112211211111222112112211221221122212111222122111111111111111111111", "positions_angstrom": [[2.698, 9.498, 14.5], [-0.117, 8.059, 11.68], [6.131, 3.454, 12.668], [5.727, 4.44, 7.5], [6.097, 7.65, 11.32], [9.86, 3.636, 6.1], [4.069, 10.345, 7.838], [5.876, 6.016, 9.339], [0.769, 2.075, 12.089], [6.853, 3.714, 9.759], [4.015, 9.889, 11.883], [3.89, 1.062, 5.496], [5.192, 7.603, 6.284], [5.901, 1.88, 12.271], [1.415, 4.777, 10.396], [3.063, 6.196, 9.456], [1.456, 6.176, 9.542], [2.062, 2.992, 5.849], [9.553, 6.292, 6.258], [6.739, 4.906, 8.657], [4.602, 10.347, 6.293], [10.162, 10.208, 6.726], [0.714, 2.523, 8.036], [4.682, 3.587, 5.412], [3.867, 2.398, 7.755], [0.343, 7.566, 15.123], [1.913, 0.898, 12.31], [0.279, 1.008, 5.928], [8.676, 1.962, 9.132], [8.459, 8.587, 9.577], [3.622, 2.554, 6.135], [0.63, 7.192, 10.505], [4.366, 1.952, 11.79], [9.359, 7.767, 14.412], [6.201, 0.14, 6.461], [4.479, 6.776, 9.128], [5.287, 4.886, 12.662], [0.337, 1.824, 10.548], [4.22, 1.172, 8.78], [3.076, 0.986, 9.894], [7.399, 4.626, 5.524], [4.439, 8.884, 5.586], [8.222, 4.952, 7.971], [5.248, 6.187, 5.489], [5.803, 1.4, 9.146], [1.017, 6.368, 7.965], [5.783, 4.693, 5.907], [9.318, 7.638, 8.594], [9.474, 9.119, 10.764], [2.219, 4.779, 11.847], [4.202, 7.6, 13.684], [3.324, 0.728, 11.477], [10.2, 1.864, 13.267], [8.778, 4.847, 6.424], [7.413, 7.71, 10.399], [7.301, 9.563, 6.964], [8.658, 9.953, 6.185], [3.871, 4.688, 11.902], [6.126, 6.134, 12.049], [10.303, 7.266, 7.349], [7.112, 1.54, 11.269], [10.142, 0.188, 8.28], [4.367, 7.405, 7.654], [7.173, 2.116, 9.736], [7.586, 9.566, 8.566], [0.325, 8.695, 6.696], [10.347, 1.604, 9.047], [0.586, 2.57, 6.421], [1.625, 3.397, 12.411], [6.732, 8.081, 6.561], [1.019, 8.714, 12.614], [4.786, 7.838, 10.366], [9.197, 9.981, 20.984], [5.698, 7.258, 21.183], [2.198, 8.733, 22.569], [7.779, 1.904, 15.379], [3.94, 2.337, 22.992], [0.444, 0.896, 21.462], [5.691, 4.729, 20.986], [0.444, 6.145, 21.47], [6.185, 3.629, 17.104], [5.7, 8.732, 22.573], [2.109, 8.166, 17.36], [9.241, 8.311, 17.308], [7.446, 0.894, 21.47], [6.067, 9.076, 15.199], [7.444, 2.334, 22.998], [0.416, 3.261, 19.257], [0.448, 10.028, 22.936], [2.196, 7.258, 21.181], [9.111, 9.427, 14.346], [9.243, 4.428, 18.891], [2.194, 2.009, 21.177], [0.412, 8.572, 19.12], [9.192, 3.481, 22.574], [0.409, 1.736, 17.753], [4.05, 3.426, 18.843], [0.557, 4.302, 15.062], [5.807, 4.591, 18.779], [3.1, 6.23, 15.529], [2.192, 3.48, 22.57], [7.451, 10.028, 22.946], [2.007, 5.579, 17.479], [7.436, 0.612, 19.373], [3.947, 7.588, 22.992], [4.2, 8.659, 18.531], [3.711, 2.869, 15.554], [3.736, 6.948, 17.512], [2.267, 7.519, 14.048], [0.371, 7.139, 17.7], [0.444, 2.333, 22.994], [3.946, 6.145, 21.468], [9.197, 7.259, 21.182], [2.162, 4.339, 19.015], [2.298, 4.343, 15.779], [9.194, 2.011, 21.18], [2.237, 9.647, 18.857], [7.178, 8.677, 18.546], [3.95, 10.03, 22.944], [0.449, 7.586, 22.997], [1.994, 3.08, 17.368], [9.117, 9.691, 18.867], [5.703, 9.979, 20.988], [5.696, 2.007, 21.184], [7.434, 5.968, 19.216], [9.199, 8.732, 22.57], [7.445, 6.144, 21.471], [0.425, 5.856, 19.369], [2.166, 0.52, 17.462], [3.945, 0.895, 21.467], [7.435, 4.776, 22.947], [2.202, 9.98, 20.983], [0.427, 1.461, 15.714], [5.692, 3.482, 22.572], [5.679, 0.88, 17.296], [9.163, 0.559, 17.485], [5.683, 10.046, 18.854], [9.186, 4.731, 20.989], [7.449, 7.584, 22.998], [2.192, 4.729, 20.987], [7.63, 7.046, 17.423], [0.437, 4.776, 22.943], [3.941, 4.78, 22.944], [3.902, 5.916, 19.254], [9.24, 5.795, 17.395], [3.774, 1.838, 17.563], [4.566, 9.56, 13.751], [9.424, 7.28, 12.806], [8.064, 7.089, 15.213], [7.556, 1.987, 17.666], [9.36, 3.12, 17.225], [5.803, 3.015, 15.053], [3.92, 0.605, 19.357], [1.881, 6.031, 12.773], [0.728, 10.395, 14.254], [6.127, 7.203, 14.227], [0.442, 0.524, 19.38], [5.435, 5.155, 14.263], [9.721, 2.82, 15.084], [5.689, 6.333, 17.193], [5.949, 0.974, 13.623], [7.493, 3.405, 19.183], [6.324, 8.569, 12.631], [7.419, 10.467, 14.807]]}, "run_times": ["melt and quench of 2 cells with the learned potential PET-MAD, 64 runs (164 atoms): 2,049 to 6,253 s each on 4 vCPUs (AMD EPYC, Intel Xeon).", "r²SCAN relaxation in VASP, 128 runs (164 atoms): 1,185 to 4,456 s each on 16 vCPUs (AMD EPYC, Intel Xeon).", "HSE06 single point in VASP, 4 runs (164 atoms): 1,251 to 1,996 s each on 16 vCPUs (AMD EPYC, Intel Xeon)."]}